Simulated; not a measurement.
{"formula": "SnO2", "space_group": "P4_2/mnm", "property": "the electronic permittivity and Born charges in a chosen functional, on the same structure", "method": {"name": "the electrons' response, starting from the crystal as relaxed in r²SCAN", "program": "our DFT code", "settings": {"functional": "pbesol"}, "run_in": "PBEsol", "as_run": ["Our DFT code calculated the response to a field by perturbation theory in PBEsol, on the structure from r²SCAN."], "by_quantity": ["birefringence: PBEsol, on the structure from r²SCAN, of the electrons alone, at long wavelengths; in size", "electronic permittivity: PBEsol, on the structure from r²SCAN", "refractive index: PBEsol, on the structure from r²SCAN, of the electrons alone, at long wavelengths"], "in_general": "Perturbation theory in the chosen functional, with no U, gives the electrons' response to a uniform field, with local fields and exchange and correlation. The structure and magnetic order stay the ground state's, so a difference between functionals is the electrons' alone. Against about 20 crystals' measurements, the mean permittivity in PBEsol was typically 10% high, in r²SCAN 4% high and in HSE06 2% off, more at narrow gaps. Our DFT code, or in a repeat VASP, gives the permittivity and the Born charges, and our own scripts impose the crystal's symmetry and the charges' sum rule, and take square roots for the indices."}, "notes": ["Our DFT code calculated the response to a field by perturbation theory in PBEsol, on the structure from r²SCAN."], "structure": {"cell": {"a": 4.76, "c": 3.201}, "sites": [["Sn", "2a", 0, 0, 0], ["O", "4f", 0.3059, 0.3059, 0]], "relaxed_in": "r²SCAN", "starting_structure": "a measured one from the Crystallography Open Database"}, "values": {"electronic_permittivity_in_PBEsol": 4.64, "refractive_index_in_PBEsol": 2.154, "birefringence_in_PBEsol": 0.072}, "notes_on_the_results": {"notes": ["Electronic permittivity ε∞, with the ions held: 4.54 in the plane of a and b and 4.85 along c, with a mean of 4.64. Well below the gap and above the vibrations, the mean gives a refractive index of 2.154, and the birefringence is 0.072, with the higher index for a field along c.", "Born charges in e, as means over directions: Sn +4.27 (principal values +3.65, +4.54 and +4.62), O −2.14 (principal values −2.83, −2.27 and −1.31)."]}, "run_times": {"this_calculation": ["Our DFT code, PBEsol single point (6 atoms, 192 k-points): 2 s on 4 vCPUs (Intel Xeon).", "Our DFT code, PBEsol DFPT permittivity and Born charges with their ground state (6 atoms, 192 k-points, 768-point k-mesh for the field's response in a reduced basis): 2.0 min on 4 vCPUs (Intel Xeon).", "Together these used 8.1 vCPU-minutes."]}}